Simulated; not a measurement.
{"formula": "ZnAs", "space_group": "Pbca", "property": "relaxed structure and ground state", "method": {"name": "PBE", "program": "dft", "in_general": "The crystal is relaxed with density functional theory in a plane-wave PAW code, using PBE, a GGA functional, with spin. DFT starts from a learned potential's guess (PET-MAD or PET-OMat) where that lies near the starting structure, and from the starting structure too where the guess goes far. A few collinear magnetic orders are tried wherever a moment survives, and the relaxation keeps the starting symmetry unless such an order lowers it. All this is at 0 K, for perfectly ordered crystals, without zero-point energy, spin–orbit coupling, a Hubbard U or long-range dispersion forces."}, "values": {"volume_Å3_per_atom": 20.09, "density_g_per_cm3": 5.8, "formation_energy_eV_per_atom": -0.131, "band_gap_eV": 0.24, "least_direct_gap_eV": 0.56, "magnetic_order": "none"}, "structure": {"cell": {"a": 5.744, "b": 7.324, "c": 7.641}, "sites": [["Zn", "8c", 0.0401, 0.1167, 0.1335], ["As", "8c", 0.1366, 0.5738, 0.8983]], "relaxed_in": "PBE", "starting_structure": "a measured one from the Crystallography Open Database", "before_relaxation": {"space_group": "Pbca", "cell": {"a": 5.673, "b": 7.275, "c": 7.557}, "sites": [["Zn", "8c", 0.0414, 0.1202, 0.1355], ["As", "8c", 0.1382, 0.5727, 0.8992]]}}, "measured": ["Measured at 300 K: a = 5.673 Å, b = 7.275 Å and c = 7.557 Å (Fischer et al., Inorganic Chemistry, 2014; COD 4340532). The relaxed volume is 3.1% larger. In the measured cell, the relaxed fractional coordinates put every atom within 0.04 Å of its measured place."], "notes_on_the_results": {"notes": ["Relaxed ZnAs: space group Pbca, 16 atoms in the primitive cell, 20.09 Å³ per atom, 5.80 g/cm³", "Neighbours: Zn has 4 As at 2.50 to 2.72 Å and 1 Zn at 2.70 Å [ZnAs₄, with angles of 89 to 132°]. As has 1 As at 2.46 Å and 4 Zn at 2.50 to 2.72 Å.", "Formation energy: −0.131 eV per atom, from hcp Zn (space group P6_3/mmc) and grey As (space group R-3m).", "Magnetism: no moments survive from a start with parallel spins.", "Band gap (PBE): 0.24 eV, indirect, from a point near k = (0.45, 0, 0) to a point near k = (0.27, 0.22, 0.12). At their nearest, the two edges' k-points lie 0.29 Å⁻¹ apart. The least direct gap is 0.56 eV, at a point near k = (0.46, 0, 0). Here k is in the reciprocal axes of the conventional cell."]}, "run_times": {"this_calculation": ["PBE single point, 5 runs (16 atoms): from 6 s (48 k-points, light settings) to 20 s (128 k-points) on 4 vCPUs (AMD EPYC), summing to 55 s.", "PBE relaxation (16 atoms, 72 k-points, 7 steps): 21 s on 4 vCPUs (AMD EPYC).", "PBE single point with band energies (16 atoms, 72 k-points, bands at 104 k-points): 18 s on 16 vCPUs (AMD EPYC).", "PBE single point with band energies, 2 runs (16 atoms, 72 k-points): 13 s (bands at 29 k-points) and 14 s (bands at 36 k-points) on 4 vCPUs (AMD EPYC).", "Together these used 12 vCPU-minutes."]}}